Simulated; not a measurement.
{"formula": "Na6UMo4O18", "space_group": "P-1", "property": "effective masses", "method": {"name": "r²SCAN without spin–orbit coupling or phonons, as the bare bands' conductivity masses, averaged over each edge's carriers at 300 K", "program": "The DFT code and BoltzTraP2 26.3.1"}, "notes": ["A carrier's mass is the harmonic mean over directions.", "The distance to the next band is the least at one k-point, among the states within 0.1 eV of the edge.", "A density-of-states mass gives the effective density of states at 300 K, and can lie under the conductivity mass where a band isn't parabolic.", "Values are capped at 50 mₑ. A heavier mass is only rough, and the interpolation's noise can make it far too light.", "In reality an actinide's 5f bands are much changed by spin–orbit coupling and by correlation, which are left out, so the figures for any edge that is made of them are only a rough guide.", "Coordinates of k are in the reciprocal axes of the conventional cell.", "The remaining notes are on the crystal's structure and ground state.", "Where empty 5f levels set the gap, that in r²SCAN can be far narrower than a hybrid functional's, and we haven't tested it against measurement.", "With spin–orbit coupling a gap in r²SCAN is usually too narrow, so it needn't be nearer the real one than the gap without."], "caution": "Some of these results are doubtful; see the notes after them.", "values": {"electron_mass_mₑ": "over 50", "electron_masses_by_direction_mₑ": {"at 3° from a": "over 50", "at 10° from b": "over 50", "at 6° from the normal to the ab plane": "over 50"}, "electron_density_of_states_mass_mₑ": 28, "effective_density_of_conduction_states_at_300_K_per_cm3": 3.8e+21, "conduction_bottom_at": "zone-boundary point k = (0.5, 0, 0)", "distance_to_the_next_conduction_band_eV": 0.0, "hole_mass_mₑ": 29, "hole_masses_by_direction_mₑ": {"at 15° from [1−10]": 18, "at 13° from [101]": 28, "at 14° from [11−1]": "over 50"}, "hole_density_of_states_mass_mₑ": 14, "effective_density_of_valence_states_at_300_K_per_cm3": 1.4e+21, "valence_top_at": "near k = (0.36, 0.25, 0.38)", "distance_to_the_next_valence_band_eV": 0.0}, "structure": {"cell": {"a": 7.014, "b": 9.679, "c": 13.458, "alpha": 73.22, "beta": 87.42, "gamma": 84.43}, "sites": [["Na", "2i", 0.033, 0.0825, 0.1173], ["Na", "2i", 0.1771, 0.5238, 0.5786], ["Na", "2i", 0.2419, 0.1658, 0.3369], ["Na", "2i", 0.2686, 0.708, 0.7804], ["Na", "2i", 0.3943, 0.7514, 0.0595], ["Na", "2i", 0.4702, 0.809, 0.4562], ["U", "2i", 0.0692, 0.3202, 0.8306], ["Mo", "2i", 0.0434, 0.1458, 0.5959], ["Mo", "2i", 0.2456, 0.4086, 0.0696], ["Mo", "2i", 0.3523, 0.5029, 0.3471], ["Mo", "2i", 0.4604, 0.0131, 0.828], ["O", "2i", -0.0124, 0.1492, 0.9079], ["O", "2i", -0.0009, 0.977, 0.6817], ["O", "2i", 0.082, 0.2649, 0.6745], ["O", "2i", 0.1224, 0.2877, 0.1685], ["O", "2i", 0.1546, 0.7796, 0.4832], ["O", "2i", 0.1239, 0.588, 0.0431], ["O", "2i", 0.143, 0.4964, 0.7565], ["O", "2i", 0.1619, 0.4505, 0.4339], ["O", "2i", 0.2492, 0.6117, 0.2243], ["O", "2i", 0.2678, 0.3418, 0.9581], ["O", "2i", 0.2416, 0.121, 0.5164], ["O", "2i", 0.2961, 0.8811, 0.8787], ["O", "2i", 0.3461, 0.0227, 0.0887], ["O", "2i", 0.3618, 0.1937, 0.8229], ["O", "2i", 0.4629, -0.0045, 0.2962], ["O", "2i", 0.5015, 0.6024, 0.3952], ["O", "2i", 0.477, 0.4087, 0.1092], ["O", "2i", 0.5175, 0.6596, 0.6605]], "relaxed_in": "r²SCAN", "starting_structure": "a measured one from the Crystallography Open Database"}, "ground_state": {"method": "r²SCAN", "program": "dft", "energy_above_hull_meV_per_atom": 15, "magnetic_order": "none"}, "notes_on_the_results": {"notes": ["The conduction band comes within 0.02 eV of its bottom at a point near k = (0.36, 0.25, 0.38) too.", "Electrons, whose edge lies at the zone-boundary point k = (0.5, 0, 0): 800 mₑ at 3° from a, 2800 at 10° from b and 10000 at 6° from the normal to the ab plane, with a harmonic mean of 1800. Their band comes within 0.02 eV of that edge at a point near k = (0.36, 0.25, 0.38), where the gap counts as direct. Their density-of-states mass, with all bands and valleys, is 28.2 mₑ. At the edge's own wavevector, the next band lies 0.02 eV higher. Among the states within 0.1 eV of the edge, that vertical distance falls to zero.", "Holes, whose edge lies at a point near k = (0.36, 0.25, 0.38): 18.1 mₑ at 15° from [1−10], 27.9 at 13° from [101] and 70 at 14° from [11−1], with a harmonic mean of 28.5. Their density-of-states mass, with all bands and valleys, is 14.3 mₑ. At the edge's own wavevector, the next band lies 0.07 eV lower. Among the states within 0.1 eV of the edge, that vertical distance falls to zero.", "HSE06 puts the conduction bottom at zone-boundary point k = (0.5, 0.5, 0), so the electrons' masses may differ from these.", "HSE06 puts the valence top at zone-boundary point k = (0.5, 0.5, 0), so the holes' masses may differ from these.", "The remaining notes are on the crystal's structure and ground state.", "The crystal's relaxation moved far from the starting structure.", "The ground state's band edges weren't searched for again with spin–orbit coupling, so its gap with that may be too wide."], "on_the_method": {"known_error": "We have no test on bands as narrow as its electrons' and holes', whose masses depend strongly on the functional, and whose real carriers often hop as small polarons."}}, "run_times": {"this_property": ["r²SCAN single point with band energies, 6 runs (58 atoms, 18 k-points): from 14 s (bands at 1 k-point) to 4.0 min (bands at 320 k-points) on 16 vCPUs (Intel Xeon), summing to 9.6 min.", "BoltzTraP2, band interpolation and Boltzmann transport (58 atoms, 29 bands, 124 irreducible k-points): 5 s on 4 vCPUs (AMD EPYC).", "Together these used 2.6 vCPU-hours."]}}